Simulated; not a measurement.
{"formula": "NaHf2VF11", "space_group": "C2/m", "property": "electronic permittivity and Born charges", "method": {"name": "HSE06 perturbation theory, with the ions held, on the structure from r²SCAN+U (U = 1 eV on V), in its magnetic order", "program": "dft", "known_error": "In our tests of HSE06 on 15 magnetic insulators, beside four in which it gave no value or didn't finish, the electronic permittivity was typically 6% from the measured one, and no crystal's mean error was much over 10%, except in two compounds of Eu, whose values were 20 and 51% too high."}, "notes": ["The indices and the reflectance, at normal incidence, hold well below the gap and above the vibrations, and the polarisability is by Clausius and Mossotti's relation. A single permittivity is a mean over directions, and the single index and the reflectance follow from the mean electronic permittivity. The principal indices are listed lowest first, and the birefringence is their spread.", "Tensors have x along a and y in the plane of a and b, and a Born tensor is that of the atom at its site's listed position, with a row for each direction of the field. An element's sites are numbered in the structure's order.", "The values leave out spin–orbit coupling.", "The remaining notes are on the crystal's structure and ground state.", "In our tests on five chlorides and bromides, the gap in r²SCAN with a U was up to 1.5 eV too narrow. We have tested no fluoride, whose gap may be several eV too narrow.", "r²SCAN+U can choose the wrong magnetic order, or give one to a crystal that really has none."], "caution": "Some of these results are doubtful; see the notes after them.", "structure": {"cell": {"a": 9.158, "b": 6.755, "c": 7.754, "beta": 116.2}, "sites": [["Na", "2a", 0, 0, 0], ["Hf", "4i", 0.4967, 0, 0.7664], ["V", "2c", 0, 0, 0.5], ["F", "2d", 0, 0.5, 0.5], ["F", "4g", 0, 0.3303, 0], ["F", "4i", 0.2523, 0, 0.649], ["F", "4i", 0.2661, 0, 0.1072], ["F", "8j", 0.0127, 0.2078, 0.3072]], "relaxed_in": "r²SCAN+U (U = 1 eV on V)", "starting_structure": "a measured one from the Crystallography Open Database"}, "values": {"electronic_permittivity": 2.13, "refractive_index": 1.46, "principal_refractive_indices": [1.46, 1.46, 1.462], "birefringence": 0.002, "reflectance_below_the_gap": 0.035, "electronic_polarisability_Å3_per_formula_unit": 14.1, "electronic_permittivity_tensor": [[2.13, 0, 0], [0, 2.13, 0], [0, 0, 2.14]], "born_charges_e": [{"site": "Na", "mean": 1.17, "tensor": [[1.19, 0, 0.03], [0, 1.23, 0], [0.05, 0, 1.08]]}, {"site": "Hf", "mean": 4.59, "tensor": [[4.54, 0, -0.19], [0, 4.39, 0], [-0.15, 0, 4.83]]}, {"site": "V", "mean": 2.24, "tensor": [[2.24, 0, 0.06], [0, 2.34, 0], [0.03, 0, 2.14]]}, {"site": "F1", "mean": -1.24, "tensor": [[-0.96, 0, 0.86], [0, -0.64, 0], [0.81, 0, -2.11]]}, {"site": "F2", "mean": -1.14, "tensor": [[-0.8, 0, 0.48], [0, -0.94, 0], [0.51, 0, -1.68]]}, {"site": "F3", "mean": -1.17, "tensor": [[-1.98, 0, -0.66], [0, -0.6, 0], [-0.65, 0, -0.93]]}, {"site": "F4", "mean": -1.09, "tensor": [[-1.66, 0, -0.46], [0, -0.67, 0], [-0.49, 0, -0.95]]}, {"site": "F5", "mean": -1.14, "tensor": [[-0.67, -0.25, 0.18], [-0.24, -1.83, 0.52], [0.17, 0.45, -0.91]]}]}, "ground_state": {"method": "r²SCAN+U", "program": "dft", "energy_above_hull_meV_per_atom": 0, "magnetic_order": "antiferromagnetic"}, "notes_on_the_results": {"notes": ["The structure's stability wasn't tested in HSE06. In r²SCAN+U a vibration at Γ is imaginary, at 42i cm⁻¹."]}, "run_times": {"this_property": ["HSE06 single point (30 atoms, 15 k-points, spin-polarised): 72 s on 16 vCPUs (AMD EPYC).", "HSE06 DFPT permittivity and Born charges with their ground state (30 atoms, 15 k-points, further k-points of its own for the field's response, spin-polarised): 6.4 min on 32 vCPUs (AMD EPYC).", "Together these used 3.7 vCPU-hours."]}}